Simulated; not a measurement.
{"formula": "K2NaBAs2", "space_group": "C2/m", "property": "relaxed structure and formation energy", "method": {"name": "r²SCAN+rVV10", "program": "dft"}, "notes": ["A learned potential took the relaxation's first steps, and DFT finished it. No distortion of lower symmetry was looked for, except any that an order of spins or orbitals brings, so the crystal may be unstable against one.", "The hull is built from a list of measured and predicted phases of these elements, in the same method. Most of those were relaxed by a learned potential and then loosely by DFT, which in a few left the potential's cell as it was.", "A label such as K1 counts that element's sites, in the structure's order.", "Our list of phases has no other structure of this formula, so none was compared.", "The gap in r²SCAN+rVV10 is typically 20 to 30% too narrow, by our tests."], "values": {"formation_energy_eV_per_atom": -0.472, "energy_above_hull_meV_per_atom": 29, "cohesive_energy_eV_per_atom": 3.04, "band_gap_eV": 1.87, "gap_is_direct": false, "least_direct_gap_eV": 1.97, "density_g_per_cm3": 2.54, "volume_Å3_per_atom": 28.52, "magnetic_order": "none", "dimensions_of_bonding": 3, "is_polar": false, "nearest_neighbours_Å": {"B–As": 1.87, "Na–As": 2.93, "K–B": 3.17}, "neighbours": {"K1": "2 B at 3.17 Å, 4 As (1 at 3.36, 2 at 3.47 and 1 at 3.48 Å) and 1 K at 3.82 Å [2 more As at 3.89 Å]", "K2": "2 B at 3.26 Å, 7 As at 3.41 to 4.02 Å and 4 Na (2 at 3.59, 1 at 3.89 and 1 at 3.90 Å)", "Na": "4 As (2 at 2.93, 1 at 2.94 and 1 at 3.01 Å), 4 K (2 at 3.59, 1 at 3.89 and 1 at 3.90 Å) and 2 Na at 3.81 Å [NaAs₄ tetrahedron, angles 100 to 120°]", "B1 and B2": "2 As at 1.87 Å (180° apart) and 4 K at 3.17 to 3.26 Å", "As1": "1 B at 1.87 Å, 1 Na at 2.94 Å and 5 K (2 at 3.41, 2 at 3.47 and 1 at 3.48 Å)", "As2": "1 B at 1.87 Å, 3 Na (2 at 2.93 and 1 at 3.01 Å) and 6 K at 3.36 to 4.02 Å"}, "lowest_mixture_of_other_formulas": [{"formula": "K5As4", "space_group": "C2/m", "share_of_atoms": 0.441, "formation_energy_eV_per_atom": -0.586, "structure_is_from": "the Materials Project"}, {"formula": "Na3As", "space_group": "P6_3/mmc", "share_of_atoms": 0.222, "formation_energy_eV_per_atom": -0.544, "structure_is_from": "the Materials Project"}, {"formula": "K3BAs2", "space_group": "C2/c", "share_of_atoms": 0.176, "formation_energy_eV_per_atom": -0.495, "structure_is_from": "the Materials Project"}, {"formula": "B6As", "space_group": "R-3m", "share_of_atoms": 0.16, "formation_energy_eV_per_atom": -0.211, "structure_is_from": "the Materials Project"}], "energy_above_that_mixture_meV_per_atom": 29}, "structure": {"cell": {"a": 12.742, "b": 5.062, "c": 12.293, "beta": 120.3}, "sites": [["K", "4i", 0.3263, 0, 0.4107], ["K", "4i", 0.4831, 0, 0.8248], ["Na", "4i", 0.2004, 0, 0.8669], ["B", "2a", 0, 0, 0], ["B", "2c", 0, 0, 0.5], ["As", "4i", 0.035, 0, 0.3694], ["As", "4i", 0.1695, 0, 0.0938]], "relaxed_in": "r²SCAN+rVV10", "before_relaxation": {"source": "a calculated one from the Open Quantum Materials Database", "space_group": "C2/m", "cell": {"a": 13.038, "b": 5.126, "c": 12.449, "beta": 120.69}, "sites": [["K", "4i", 0.3256, 0, 0.4107], ["K", "4i", 0.4827, 0, 0.8237], ["Na", "4i", 0.2016, 0, 0.8666], ["B", "2a", 0, 0, 0], ["B", "2c", 0, 0, 0.5], ["As", "4i", 0.0353, 0, 0.3701], ["As", "4i", 0.1684, 0, 0.0922]]}}, "notes_on_the_results": {"notes": ["Through its 4 As, Na shares edges with 2 Na, and corners with 2 Na (Na–As–Na 120°). That count leaves out K and B.", "The formation energy is relative to bcc K, bcc Na, α-rhombohedral B and grey As.", "No moments survive from a start with parallel spins.", "The band gap is indirect, from the zone-boundary point k = (1, 0, 0) to Γ. The least direct gap lies at Γ. Here k is in the reciprocal axes of the conventional cell."], "on_the_method": {"known_error": "On compounds with a large volume per atom in our tests, it missed measured formation enthalpies by 0.06 eV per atom and volumes by 1.7% on average. Its competing phases and elements may have used any of our builds. Put on one zero, their energies agreed within 0.13 meV per atom in nine of ten, but about one magnetic run in fifty ended in another state."}}, "run_times": {"relaxation_and_ground_state": ["The learned potential PET-MAD, first guess at the structure, which DFT may not use (12 atoms): 10 s on 4 vCPUs (AMD EPYC).", "r²SCAN+rVV10 single point (12 atoms, 30 k-points, spin-polarised): 31 s on 4 vCPUs (Intel Xeon).", "r²SCAN+rVV10 single point (12 atoms, 144 k-points): 12 s on 16 vCPUs (Intel Xeon).", "r²SCAN+rVV10 relaxation (12 atoms, 30 k-points, 5 steps): 4 s on 16 vCPUs (AMD EPYC).", "r²SCAN+rVV10 single point with band energies (12 atoms, 30 k-points, bands at 51 k-points): 8 s on 16 vCPUs (Intel Xeon).", "r²SCAN+rVV10 single point with band energies (12 atoms, 30 k-points, bands at 25 k-points): 15 s on 4 vCPUs (Intel Xeon).", "Together these used 10 vCPU-minutes."]}}